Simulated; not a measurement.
{"formula": "CeCoSi2", "space_group": "Cmcm", "property": "altermagnetism and spin splitting", "method": {"name": "r²SCAN", "program": "dft", "known_error": "Its classing of a given order agreed with a second analysis for all 137 antiferromagnets in our tests, so it is as sure as the calculated order and structure."}, "notes": ["The remaining notes are on the crystal's structure and ground state.", "r²SCAN leaves the 4f electron of trivalent Ce at the Fermi level, which can make an insulator a metal. A partly filled 4f shell has several states in r²SCAN, and a calculation can end in one that is up to 0.1 eV per atom above the lowest."], "caution": "The crystal's structure or ground state is in some doubt; see the notes after the results.", "values": {"is_altermagnet": false, "largest_spin_moment_within_a_sphere_μB": 0.35}, "structure": {"cell": {"a": 4.051, "b": 16.366, "c": 4.006}, "sites": [["Ce", "4c", 0, 0.1098, 0.25], ["Co", "4c", 0, 0.3214, 0.25], ["Si", "4c", 0, 0.4589, 0.25], ["Si", "4c", 0, 0.7503, 0.25]], "relaxed_in": "r²SCAN", "starting_structure": "a calculated one from the Materials Project"}, "ground_state": {"method": "r²SCAN", "program": "dft", "energy_above_hull_meV_per_atom": 0, "magnetic_order": "antiferromagnetic", "kind_of_order_is_decided_in_this_method": false}, "notes_on_the_results": {"notes": ["In the calculated order, spins are parallel out to 4.05 Å, and opposed in all of the Ce–Ce pairs at 4.11 Å and in none at 5.40 Å. The real crystal's pattern can be another.", "It isn't an altermagnet, since a translation takes one spin's atoms to the other's, which makes the two spins' bands the same at every k-point. None of the orders that were searched is one.", "The remaining notes are on the crystal's structure and ground state.", "The magnetic order is undecided, since the lowest states are too close to rank with confidence. DFT often gives a metal weak moments that the real one lacks, so this one's may not be real."]}}